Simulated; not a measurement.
{"formula": "Tb2SnS5", "space_group": "Pbam", "property": "refractive index and optical absorption", "method": {"name": "r²SCAN by independent particles, moved to HSE06's gap, without excitons, local fields, phonons or spin–orbit coupling", "program": "our DFT code"}, "notes": ["The 4f electrons of Tb are held in the core, so every transition from or to them is missing, and the real crystal can absorb light below these onsets.", "The onsets share the error of HSE06's gap. In our tests on six semiconductors with 4f electrons in the core, HSE06's gap was narrower than the measured one, mostly an edge of absorption, by 0.35 eV on average and by up to 0.6.", "The remaining notes are on the crystal's structure and ground state.", "Tb is calculated as trivalent, with its 4f electrons held in the core, so their moment and levels are left out. Its PAW file is pslibrary's, regenerated with an added f projector that was set by agreement with VASP.", "The ground state's values with spin–orbit coupling are our DFT code's without it, plus the changes that VASP finds in r²SCAN, since our DFT code can't add it with our PAW files that hold 4f electrons in the core."], "caution": "Some of these results are doubtful; see the notes after them.", "values": {"refractive_index_at_long_wavelengths": 2.89, "electronic_permittivity": 8.36, "refractive_index_at_589_nm": 3.24, "refractive_index_at_589_nm_by_polarisation": {"along a": 3.32, "along b": 3.29, "along c": 3.1}, "birefringence_at_long_wavelengths": 0.103, "birefringence_at_589_nm": 0.213, "abbe_number": null, "onset_of_direct_absorption_at_1_per_μm_eV": 1.48, "onset_above_band_gap_eV": 0.55, "onset_of_direct_absorption_at_10_per_μm_eV": 2.44, "direct_absorption_at_589_nm_per_μm": 3.2, "efficiency_of_an_ideal_solar_cell_0.5_μm_thick_by_direct_absorption_percent": 20.6}, "structure": {"cell": {"a": 7.758, "b": 11.346, "c": 3.809}, "sites": [["Tb", "4g", 0.0277, 0.3268, 0], ["Sn", "2b", 0, 0, 0.5], ["S", "2d", 0, 0.5, 0.5], ["S", "4g", 0.1686, 0.0964, 0], ["S", "4h", 0.1765, 0.806, 0.5]], "relaxed_in": "r²SCAN", "starting_structure": "a measured one from the Crystallography Open Database"}, "ground_state": {"method": "r²SCAN", "program": "our DFT code", "energy_above_hull_meV_per_atom": 8, "magnetic_order_without_4f_moments": "none"}, "notes_on_the_results": {"notes": ["Every transition is moved up by 0.47 eV, which makes the least direct gap 0.98 eV, as in HSE06. The band gap in HSE06 is 0.92 eV, and without phonons nothing is absorbed between the two.", "The transition across r²SCAN's least direct gap, at Γ, is weak: its Kane energy 2|p|²/m is 0.36 eV, as a mean over polarisations (1.1 along a, 0.00 along b and 0.00 along c). The first transition at that point whose mean Kane energy is 1 eV or more lies 0.75 eV higher.", "Direct absorption that is under 1 per μm, but can still matter in a thick piece, begins at the least direct gap of 0.98 eV.", "Some polarisation reaches 1 per μm at 1.01 eV, and at 1.68 eV all of them do, a spread of 0.66 eV. By axis, it is first reached at 1.01 eV along a, 1.35 eV along b and 1.68 eV along c. In between, the strongest absorption falls back to 1.1 per μm, at 1.42 eV.", "Up to 8 eV, the mean ε₂, smoothed, has a peak of 12 at 5.2 eV.", "Light of 589 nm lies above the direct gap, so the index there is the real part of a complex one, which we haven't tested and which can change fast with the wavelength. The mean index rises by 0.1288 from 656 to 486 nm, for an Abbe number of 17.4, which doesn't count, since the crystal absorbs at or near those wavelengths.", "Sunlight (AM1.5G) offers 52.0 mA/cm² above the band gap of 0.92 eV, of which a film 500 nm thick on a mirror, with no reflection at its front, absorbs 35.8 by direct transitions. With only the radiative loss of a perfect absorber with that gap, a film's efficiency would be 20.6%.", "The remaining notes are on the crystal's structure and ground state.", "In r²SCAN, a gap as narrow as this crystal's is often half the real one, or less."], "on_the_method": {"known_error": "We have no test with 4f electrons held in the core, and in our tests on 54 other crystals with direct gaps over 1.2 eV, it missed the refractive index measured below the gap by 3% on average."}}, "run_times": {"this_property": ["Our DFT code, HSE06 single point with band energies (16 atoms, 48 k-points, bands at 1 k-point): 2.1 min on 16 vCPUs (AMD EPYC).", "Our DFT code, r²SCAN single point with independent-particle optics, 2 runs (16 atoms, 135 k-points): 24 s (1 k-point for the optics, 43 empty bands) and 8.0 min (84 empty bands) on 4 vCPUs (AMD EPYC).", "Together these used 68 vCPU-minutes."]}}